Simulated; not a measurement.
{"formula": "BaHfZn4", "space_group": "P6/mmm", "property": "electric field gradients and quadrupole couplings", "method": {"name": "r²SCAN", "program": "dft", "known_error": "In our tests on 74 crystals, 83 quadrupole couplings of various elements lay typically 10% from the measured ones, and within 25% four times in five, though small ones can be far off."}, "notes": ["The gradients are for atoms at rest. Vzz is the tensor's principal value of largest size. A coupling is the size of eQVzz/h, for the isotope's tabulated quadrupole moment Q (Stone, IAEA, INDC(NDS)-0833, 2021).", "Spin–orbit coupling is left out, which can move the gradients at and beside Hf. In our tests it moved some heavy elements' by next to nothing, and Bi's in Bi₂Se₃ by over half."], "caution": "Some of these results are doubtful; see the notes after them.", "values": {"sites": {"Ba": {"Vzz_1e21_V_per_m2": -19.2, "asymmetry": 0.0, "isotope": "137Ba", "quadrupole_coupling_size_MHz": 110, "highest_NQR_line_MHz": 54.9}, "Hf": {"Vzz_1e21_V_per_m2": 1.44, "asymmetry": 0.0, "isotope": "177Hf", "quadrupole_coupling_size_MHz": 117, "highest_NQR_line_MHz": 25.1}, "Zn": {"Vzz_1e21_V_per_m2": 5.92, "asymmetry": 0.0, "Vzz_axis": "along c (towards a neighbouring Zn)", "isotope": "67Zn", "quadrupole_coupling_size_MHz": 17.5, "highest_NQR_line_MHz": 5.24}}}, "structure": {"cell": {"a": 4.373, "c": 7.92}, "sites": [["Ba", "1a", 0, 0, 0], ["Hf", "1b", 0, 0, 0.5], ["Zn", "4h", "1/3", "2/3", 0.3254]], "relaxed_in": "r²SCAN", "starting_structure": "a guess, made by putting other elements into a known structure and scaling its cell"}, "ground_state": {"method": "r²SCAN", "program": "dft", "energy_above_hull_meV_per_atom": 0, "magnetic_order": "none"}, "notes_on_the_results": {"notes": ["At Ba and Hf, a coarser mesh of k-points may change the gradient by up to a quarter, or by 0.04 × 10²¹ V/m² where it is small."]}, "run_times": {"this_property": ["r²SCAN single point with electric field gradients (6 atoms, 3,971 k-points): 12 s on 16 vCPUs (AMD EPYC).", "r²SCAN single point with electric field gradients (6 atoms, 1,800 k-points): 19 s on 4 vCPUs (AMD EPYC).", "Together these used 4.5 vCPU-minutes."]}}